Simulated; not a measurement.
{"formula": "Ba2CrF6", "space_group": "P2_1/c", "property": "orbital make-up of the electronic states", "method": {"name": "r²SCAN+U (U = 1 eV on Cr), with Löwdin's projections of the states", "program": "our DFT code", "known_error": "In our tests on eleven compounds of Cr to Ni, VASP's U, which acts on other orbitals than our DFT code's, gave the d states 1 to 9 points more of the valence edge, in one made the lowest empty state another band's, and moved the d states' centre up by up to 0.4 eV and the anion's p down by up to 0.6 in the five where those were compared, while another choice of orbitals often changes a share by 10 to 60% of itself."}, "notes": ["Our DFT code projects the states on free atoms' orbitals, made orthogonal by Löwdin's method, and our own script averages over energy, so counts and shares are approximate.", "A shell's centre is the mean energy of the middle 80% of its filled states, over all its element's atoms, and its marks are the means around their 10% and 90% points. Its count includes its share of the bonds, so a formally empty shell has one too.", "What a shell has below the lowest energy that is counted, as in the 2s bands of N, O and F, is left out, so its count can be short.", "Energies are from the valence-band top, and states are counted down to −12 eV, or −17 for Ba 5p. A shell may have gaps between its marks, so its centre is a mean and needn't be a level. Weight in a distant band can pull a mark far out, and the centre too.", "The U lowers the filled states of the shell that it acts on and raises the empty ones, so these figures depend on its size.", "The shares of the highest filled and the lowest empty state are means over any states that are degenerate with them. Those within 0.3 eV can differ, since a flatter band nearby can outweigh that state.", "The rest of the states lies in shells that aren't named, such as most elements' outer s, or in no orbital, as between the atoms. Most metals' empty p shells aren't projected on, so their neighbours' counts and shares take in part of that weight.", "The empty d shell of Ba is projected on for the shares, and not for the counts.", "The d shell of Ba is wide enough to take in part of the neighbours' states, so its weight in the filled states can be too high.", "These states are calculated without spin–orbit coupling, which would split Ba 5p.", "The remaining notes are on the crystal's structure and ground state.", "In our tests on five chlorides and bromides, the gap in r²SCAN with a U was up to 1.5 eV too narrow. We have tested no fluoride, whose gap may be several eV too narrow.", "r²SCAN+U can choose the wrong magnetic order, or give one to a crystal that really has none."], "caution": "The crystal's structure or ground state is in some doubt; see the notes after the results.", "values": {"filled_shells": {"Ba 5p": {"electrons_per_atom": 5.9, "centre_eV": -12.69, "lower_mark_eV": -12.9, "upper_mark_eV": -11.5}, "Cr 3d": {"electrons_per_atom": 4.3, "centre_eV": -1.75, "lower_mark_eV": -6.2, "upper_mark_eV": 0.0}, "F 2p": {"electrons_per_atom": 5.7, "centre_eV": -5.4, "lower_mark_eV": -6.5, "upper_mark_eV": -4.4}}, "shares_within_0.3_eV_of_the_valence_band_top_percent": {"Cr 3d": 78, "F 2p": 14, "Ba 5d": 2, "the rest": 6}, "shares_within_0.3_eV_of_the_conduction_band_bottom_percent": {"Cr 3d": 77, "F 2p": 14, "Ba 5d": 2, "the rest": 6}, "shares_of_the_highest_filled_state_percent": {"Cr 3d": 78, "F 2p": 14, "Ba 5d": 1, "the rest": 6}, "shares_of_the_lowest_empty_state_percent": {"Cr 3d": 78, "F 2p": 14, "Ba 5d": 2, "the rest": 7}}, "structure": {"cell": {"a": 5.332, "b": 7.356, "c": 9.362, "beta": 120.93}, "sites": [["Ba", "4e", 0.2878, 0.1127, 0.7284], ["Cr", "2a", 0, 0, 0], ["F", "4e", 0.1493, 0.0306, 0.239], ["F", "4e", 0.2033, 0.6952, 0.0675], ["F", "4e", 0.352, 0.133, 0.0378]], "relaxed_in": "r²SCAN+U (U = 1 eV on Cr)", "starting_structure": "a calculated one from the Alexandria database"}, "ground_state": {"method": "r²SCAN+U", "program": "our DFT code", "energy_above_hull_meV_per_atom": 83, "magnetic_order": "antiferromagnetic", "kind_of_order_is_decided_in_this_method": false}, "notes_on_the_results": {"notes": ["The highest energy at which Ba 5p holds most of the states is −12.41 eV, and the next band begins 5.35 eV above that.", "The remaining notes are on the crystal's structure and ground state.", "Another structure of this formula, one from the Materials Project in space group Cmce, lies 49 meV per atom below the crystal.", "The lowest calculated mixture of competing phases rests on the fitted energy of Cr, with which that metal's compounds are usually off by 0.1 eV for each of its atoms, and seldom by over 0.3. Alloys and other metal-rich compounds of Cr are left out in r²SCAN+U, and one of them might lower the mixture.", "The magnetic order is undecided, since the lowest states are too close to rank with confidence.", "The gap depends on the order: in r²SCAN+U and on the same k-points, another state, with a net moment of 4.0 μB per formula unit, has a gap that is 0.06 eV narrower.", "The electrons with a U may settle in several states, and this is the lowest that a search found in this cell."]}, "run_times": {"this_property": ["Our DFT code, r²SCAN+U single point with density of states, 2 runs (36 atoms, 36 k-points, 336-point k-mesh for the density of states, spin-polarised): 6.8 to 8.2 min each on 16 vCPUs.", "Of these, the runs added for the analysis of the shells (methods run: r²SCAN+U) used 1.8 vCPU-hours.", "Of these, the runs added for the analysis of the band edges (methods run: r²SCAN+U) used 2.2 vCPU-hours.", "A calculation may also rest on runs that weren't added for it."]}}